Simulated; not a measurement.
{"formula": "NaEuAsS4", "space_group": "Ama2", "property": "lattice thermal conductivity", "of": {"temperature_K": 600}, "method": {"name": "the phonons' Boltzmann equation with three-phonon, four-phonon and isotope scattering but none by spins, and wave-like tunnelling between branches, on forces from r²SCAN", "program": "The DFT code, phono3py 4.13 and FourPhonon 1.3, with our own scripts for the force constants", "known_error": "In our tests near 300 K, some in PBEsol, crystals that were too anharmonic for this method or had imaginary modes came out at 0.3 to 4 times the measured value."}, "notes": ["The forces are those of the antiferromagnetic state that was calculated, at 0 K. Heat that the spins carry is left out, and so is their scattering of phonons. That scattering would lower the lattice's part, above all where the spins are disordered. In our test at 300 K, MnF₂, MnO and MnTe, and NiO and Fe₂O₃ with a U, came out at 0.7 to 1.4 times their measured conductivities, but Cr₂O₃ at 3.4 times.", "An element's sites are numbered in the order in which the structure lists them.", "Wavevectors q are in the reciprocal axes of the conventional cell.", "The remaining notes are on the crystal's structure and ground state.", "r²SCAN can make the volume of a compound of divalent Eu 5% too small.", "r²SCAN puts europium's filled 4f states too high, so the real gap may be much wider than r²SCAN's.", "r²SCAN can choose the wrong magnetic order, or give one to a crystal that really has none."], "caution": "Some of these results are doubtful; see the notes after them.", "structure": {"cell": {"a": 9.979, "b": 9.964, "c": 6.784}, "sites": [["Na", "4b", 0.25, 0.1871, 0], ["Eu", "4a", 0, 0, 0.449], ["As", "4b", 0.25, 0.2836, 0.4741], ["S", "4b", 0.25, 0.0892, 0.6277], ["S", "4b", 0.25, 0.4353, 0.7102], ["S", "8c", 0.0688, 0.2847, 0.2927]], "relaxed_in": "r²SCAN", "starting_structure": "a measured one from the Crystallography Open Database"}, "values": {"conductivity_W_per_m_K": null}, "ground_state": {"method": "r²SCAN", "program": "dft", "energy_above_hull_meV_per_atom": 14, "magnetic_order": "antiferromagnetic"}, "notes_on_the_results": {"notes": ["The conductivity isn't settled, since at 600 K the calculated widths of its phonons are on average 14.5% of their frequencies, and we trust this perturbation theory only up to 8%. Without four-phonon scattering, whose calculated rates are unsure once they are so high, the mean width would be 8.5%. The fitted force constants give no imaginary phonon.", "The solution itself came to 0.37 W/(m K), as a mean over directions. That and the figures below may be far off, and count as no values. In our tests, crystals that were too anharmonic mostly came out at 0.4 to 0.9 times their measured conductivities, but CuI at 4 times. The force constants were fitted to the forces in 50 randomly displaced supercells, without the long-range forces of Born charges, for which the crystal's gap in r²SCAN is too narrow.", "By direction, the solution came to 0.36 W/(m K) along a, 0.38 along b and 0.37 along c.", "The heat capacity is 1.68 MJ/(m³ K). In displacements as large as classical thermal motion's, the cubic forces are 28% of the harmonic ones. The strongest bonds set that figure, which says little of a loosely held atom. Over all the modes, most of which carry little heat, the phonons' widths are on average 14.5% of their frequencies, and would be 8.5% without four-phonon scattering. Four-phonon collisions make 30% of the scattering of those that carry the heat.", "Half of the heat is carried by phonons below 26 cm⁻¹, and nine tenths below 95, in a spectrum that reaches 410 and whose widest gap runs from 270 to 321. Half is carried by free paths of over 5.9 nm, in modes that hold 0.36% of the heat capacity. Half is carried by phonons that are faster than 1.9 km/s, and half by those that live longer than 2.5 ps. These medians follow whichever modes still carry the heat, so more scattering can raise them.", "By frequency, in steps of 20 cm⁻¹ from zero, the shares of the heat are 27, 38, 16, 5, 4, 2, 0, 0 and 1%, with 4% above 180. By branch, counted from the lowest at each wavevector, the first 6 carry 24, 32, 15, 5, 6 and 2%, and the other 36 together 16%.", "These are the 8 modes with the largest shares of the heat on this mesh of 450 wavevectors, each with its number of equivalent wavevectors, its frequency, speed and lifetime, and their joint share: branch 1 at q = (1/5, 0, 1/9), ×4, 17 cm⁻¹, 1.8 km/s, 13 ps, 4.1%; branch 3 at q = (0, 1/5, 0), ×2, 25 cm⁻¹, 3.7 km/s, 4.8 ps, 4.0%; branch 2 at q = (0, 0, 1/9), ×2, 12 cm⁻¹, 2.1 km/s, 19 ps, 3.9%; branch 2 at q = (1/5, 0, 0), ×2, 15 cm⁻¹, 2.2 km/s, 12 ps, 3.6%; branch 1 at q = (1/5, 0, 0), ×2, 14 cm⁻¹, 2.1 km/s, 13 ps, 3.6%; branch 2 at q = (0, 1/5, 1/9), ×4, 20 cm⁻¹, 2.3 km/s, 6.7 ps, 3.4%; branch 2 at q = (1/5, 1/5, 1/9), ×8, 25 cm⁻¹, 2.1 km/s, 4.3 ps, 3.4%; branch 2 at q = (1/5, 1/5, 0), ×4, 21 cm⁻¹, 2.1 km/s, 7.5 ps, 3.3%. The modes nearest Γ also stand for the longer waves that the mesh misses, so their shares, and those of the lowest frequencies, depend on the mesh. The four-phonon rates are sampled at random, so the lifetime and share of a mode that is scattered mostly that way can be far off.", "It would be 34% higher without four-phonon scattering, the same with one isotope of each element, and the same by relaxation times. Tunnelling between modes gives 53% of it, or 0.20 W/(m K), which is left out of the shares of the heat above. Our own correction for the longest sound waves, which phono3py's mesh samples poorly, gives 9% of the conductivity. In grains of 100 nm, whose walls scatter every phonon, it is 0.36 W/(m K), or 97% as much. That includes 0.20 W/(m K) of tunnelling, which was calculated again with the walls' scattering added to the modes' widths. Of the heat in those grains, tunnelling aside, half is carried below 30 cm⁻¹ and nine tenths below 99, and the lowest three branches carry 68%. With tunnelling, the conductivity within such a grain is 0.34 W/(m K) along a, 0.37 along b and 0.36 along c. Tunnelling isn't calculated again for the mean values without four-phonon scattering and with one isotope of each element, but is held at 0.20 W/(m K).", "By the fitted force constants, the lowest optical mode at Γ is 40 cm⁻¹, with 37% of its kinetic energy on Na, 35% on Eu and 26% on S (24% on S3); and the lowest mode of the waves that double the cell, at q = (0, 1/2, 1/2), is 28 cm⁻¹, with 42% of its kinetic energy on Eu, 34% on Na and 24% on S (19% on S3). Under 40 cm⁻¹ the fit can be off by tens of cm⁻¹, and can hide a weak instability. A mode can be low because its atoms are heavy, so these shares needn't show which atom is held most loosely.", "At 600 K its phonons are strongly damped. Heat then also shifts their frequencies, which is left out, and can change the value by a third or more.", "A separate calculation of its harmonic spectrum, by frozen waves, found no imaginary mode at its own wavevectors."]}, "run_times": {"this_property": ["Drawing of randomly displaced supercells: 2 s on 4 vCPUs (Intel Xeon).", "r²SCAN single point, 54 runs (spin-polarised): from 70 s (84 atoms, 2×2×2 k-mesh) to 9.3 min (140 atoms, 18 k-points) on 16 vCPUs (AMD EPYC), summing to 3.2 h.", "phono3py and FourPhonon, phonon Boltzmann transport with three-phonon scattering and randomly sampled four-phonon processes, after a fit of force constants to given forces (14 atoms, 450 three-phonon q-points): 3.5 min on 16 vCPUs (AMD EPYC).", "Together these used 52 vCPU-hours."]}}